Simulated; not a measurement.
{"material": "amorphous SiO₂/largely crystalline HfO₂ with an oxide layer of 75% Sr and 25% Zr", "family": "dipole layers between amorphous silica and largely crystalline hafnia", "design": {"dopant": "Sr", "codopant": "Zr", "share": 25}, "added_cations_1e14_per_cm2": {"Sr": 5.44, "Zr": 1.81}, "method": "Learned potentials made this structure. NEP89 quenched the two films, and PET-MAD relaxed them, and then, with every mass set to 25 u, melted the middle of the stack at 5000 K, held it at 3200 K for 4.5 ps, cooled it to 1400 K in 9 ps and then to 100 K, and relaxed it. r²SCAN at 500 eV (PAW, Γ point, dipole correction) then relaxed it for up to 12 steps, towards 0.12 eV/Å. Atoms tagged 0 stayed where the potentials put them, and those tagged 2 moved as one body. The undoped stacks' and crystalline oxides' values were calculated beforehand in the DFT code, with the same PAW files. A threshold shift is the vacuum step of a blank, which is the same stack with a layer of HfO₂, less this stack's.", "check_against_measurements": "This method missed its check: for six elements, differences between mean shifts were 0.32 V off, where 0.25 was allowed and predicting no change gives 0.44. That supports a large change's direction, and not its size. The other quantities are unchecked. Measured with Sr alone, in other stacks: the most negative of five caps of unknown dose (Kirsch et al., Applied Physics Letters, 2008), whose shifts were 0.25 to 0.6 V in size (Sivasubramani et al., VLSI Symposium 2007). No measured shift was compared for Zr.", "limits": "There is no silicon channel, gate metal or fixed charge, and the layer was put at the interface by hand. The potentials have no explicit long-range electrostatics. PET-MAD's energies favour large dipoles more than r²SCAN's do, so it probably exaggerates differences between layers. The slab's free faces can set its gap. The melt's height is fixed by an assumed volume for each oxide, which the added thickness mostly repeats.", "note": "This is one small glass. Its step scatters from glass to glass by 0.6 to 1.2 V, depending on the layer, so only the mean of many is a prediction. A state's shares are as the DFT code divides it among the atoms, and another division would give other shares.", "zero_of_the_shifts": "The blank only adds HfO₂ to HfO₂, which should shift nothing, yet its vacuum step lies 0.26 ± 0.05 V from that of the stack with no layer, for an unknown cause. So the zero of these shifts is unsure by about that much, and those from the blank were mostly more negative than the measured ones.", "threshold_shift_of_all_cells_V": {"mean": -1.057, "standard_error": 0.075, "cells": 128, "mean_from_the_stack_with_no_layer": -0.793}, "r2SCAN": {"vacuum_step_hafnia_less_silica_eV": -0.567, "slab_gap_eV": 3.742, "highest_filled_state_shares": {"O": 0.95, "Si": 0.0, "Hf": 0.05, "Sr": 0.0, "Zr": 0.0}, "lowest_empty_state_shares": {"O": 0.4, "Si": 0.02, "Hf": 0.56, "Sr": 0.01, "Zr": 0.01}, "threshold_shift_V": -1.262, "largest_force_left_eV_per_angstrom": 0.083, "dopants": {"Sr": {"effective_coordination_number": 4.95, "oxygen_bond_angstrom": 2.521, "share_of_its_oxygens_on_Si": 0.61, "share_of_its_oxygens_on_Hf": 0.39}, "Zr": {"effective_coordination_number": 5.26, "oxygen_bond_angstrom": 2.083, "share_of_its_oxygens_on_Si": 0.3, "share_of_its_oxygens_on_Hf": 0.6}}, "Si_O_Si_bridges": 42, "oxygens_on_one_Si": 13, "O_O_bonds": 0}, "structure_from_the_learned_potentials": {"cell_angstrom": [10.5, 10.5, 29.0], "elements": "O O Si O O Si O O O O Si Si O Si O O Si Si Si O Si O O O Si Si O O O O Si Si O O O O Si O O O O O Si O Si Si O Si O O O O Si O O O O O O O O Si O Si Si Si O O Si O O O O O Hf O O O O O O Hf Hf Hf Hf O Hf Hf O O O O O O O Hf O Hf O O O O O O Hf O Hf Hf O O Hf O Hf O O O O O Hf Hf Hf O O Hf O O O Hf O O O Hf Hf O O Hf O O O O Hf Hf O O Sr O O Sr O Sr Sr O Zr Zr O O O Sr O Sr O O", "tags": "100111001101111001110010100101000110100000010100001100010110011111110101211221212111122111112222212112211222112221221111111122221112212212112222111111111111111111", "positions_angstrom": [[1.346, 8.165, 10.586], [4.109, 6.675, 7.339], [1.584, 4.051, 7.862], [5.051, 2.308, 12.68], [8.916, 3.399, 12.2], [1.742, 7.635, 12.147], [2.352, 7.379, 5.586], [8.678, 5.124, 7.479], [4.046, 1.306, 10.375], [8.948, 0.288, 12.007], [1.629, 8.667, 6.306], [8.81, 4.353, 10.933], [4.137, 2.72, 15.092], [2.021, 8.977, 9.409], [1.503, 9.354, 12.726], [1.655, 8.47, 7.932], [7.398, 9.168, 8.395], [0.012, 0.981, 15.938], [7.627, 10.155, 11.308], [7.165, 8.957, 12.235], [3.836, 0.393, 6.164], [2.869, 3.189, 7.394], [3.174, 0.714, 13.533], [0.127, 3.354, 7.698], [3.956, 5.958, 12.579], [7.943, 5.652, 6.115], [7.91, 9.407, 5.295], [1.802, 0.182, 9.44], [6.96, 10.434, 7.475], [0.55, 7.088, 13.11], [5.672, 6.67, 7.759], [6.789, 10.482, 5.854], [5.194, 10.15, 5.614], [3.656, 9.216, 9.547], [0.709, 0.582, 14.472], [5.534, 3.272, 6.52], [4.476, 1.544, 14.075], [0.074, 8.82, 5.818], [6.182, 8.06, 8.454], [6.534, 6.389, 6.427], [7.602, 4.289, 5.243], [2.514, 9.981, 5.912], [3.943, 3.288, 6.165], [2.63, 9.204, 15.165], [9.007, 8.393, 6.021], [2.03, 10.18, 14.006], [3.984, 0.674, 7.769], [2.973, 6.073, 6.333], [8.116, 2.613, 7.146], [3.692, 1.853, 5.41], [8.844, 3.367, 9.579], [1.755, 4.275, 9.461], [9.042, 3.619, 7.994], [3.614, 4.779, 5.51], [7.008, 1.477, 5.21], [4.689, 5.534, 11.139], [8.846, 6.849, 5.468], [3.382, 7.56, 12.633], [2.152, 5.975, 11.504], [8.65, 8.45, 7.619], [5.913, 5.393, 8.727], [3.476, 0.325, 9.253], [1.244, 3.563, 11.968], [1.213, 4.768, 10.923], [5.327, 1.964, 11.114], [5.923, 4.913, 10.296], [7.423, 5.222, 10.864], [5.748, 3.285, 10.312], [7.038, 2.917, 5.98], [7.94, 9.684, 9.793], [1.665, 5.462, 7.084], [6.54, 0.893, 11.184], [0.494, 6.038, 23.784], [1.161, 4.548, 18.603], [2.877, 7.821, 19.653], [8.135, 7.779, 21.775], [5.414, 0.783, 21.97], [7.589, 8.427, 15.183], [8.179, 2.527, 23.73], [7.021, 9.824, 19.346], [0.489, 2.538, 23.789], [7.907, 1.06, 19.665], [1.978, 8.204, 16.773], [10.382, 5.942, 17.975], [3.239, 0.691, 19.549], [0.487, 9.54, 23.79], [6.887, 4.278, 23.357], [0.212, 9.982, 18.707], [6.768, 4.49, 17.934], [4.349, 4.344, 17.377], [9.402, 0.965, 18.314], [6.712, 6.115, 19.84], [8.135, 4.276, 21.772], [8.179, 9.524, 23.735], [5.414, 4.283, 21.967], [1.637, 7.789, 23.361], [0.164, 0.786, 21.973], [5.198, 6.057, 18.246], [2.885, 7.794, 21.774], [0.984, 7.628, 18.761], [4.043, 6.253, 19.965], [8.135, 0.775, 21.777], [5.414, 7.786, 21.969], [9.386, 2.644, 20.2], [7.92, 4.451, 19.728], [0.162, 7.788, 21.974], [4.299, 2.534, 22.256], [6.885, 7.779, 23.36], [8.922, 7.538, 17.894], [6.413, 7.736, 17.961], [1.635, 0.788, 23.364], [8.184, 6.023, 23.73], [9.55, 2.533, 22.258], [9.229, 3.984, 18.105], [5.738, 2.532, 23.784], [2.93, 9.54, 23.734], [0.149, 9.923, 16.627], [6.732, 2.693, 19.89], [7.799, 7.898, 19.574], [7.983, 3.373, 16.531], [0.337, 2.781, 18.668], [1.265, 1.12, 19.458], [4.04, 9.429, 20.154], [5.245, 2.794, 18.363], [2.886, 4.286, 21.771], [2.935, 6.038, 23.725], [2.932, 2.541, 23.733], [9.552, 6.032, 22.258], [2.259, 9.609, 18.366], [8.915, 5.372, 16.087], [6.941, 1.87, 17.493], [9.548, 9.535, 22.261], [6.884, 0.778, 23.361], [4.096, 2.46, 20.039], [5.742, 6.032, 23.781], [4.302, 6.035, 22.252], [9.337, 5.986, 19.982], [0.164, 4.283, 21.973], [3.567, 7.405, 17.688], [9.458, 9.389, 20.121], [1.64, 4.286, 23.359], [4.298, 9.536, 22.26], [5.737, 9.531, 23.788], [2.885, 0.792, 21.778], [0.319, 1.556, 11.193], [5.653, 6.25, 16.134], [3.227, 4.994, 13.726], [9.389, 8.781, 13.485], [5.336, 6.064, 13.531], [6.082, 10.123, 16.957], [7.616, 1.94, 13.477], [4.35, 1.05, 17.917], [4.876, 4.66, 15.069], [7.59, 6.926, 16.369], [10.144, 5.297, 10.761], [6.728, 3.718, 15.053], [0.956, 6.596, 16.319], [0.816, 4.925, 14.119], [0.812, 2.099, 16.793], [5.451, 8.53, 13.75], [9.082, 1.743, 15.552], [5.604, 0.49, 14.561]]}, "structure_after_r2SCAN": {"cell_angstrom": [10.5, 10.5, 29.0], "elements": "O O Si O O Si O O O O Si Si O Si O O Si Si Si O Si O O O Si Si O O O O Si Si O O O O Si O O O O O Si O Si Si O Si O O O O Si O O O O O O O O Si O Si Si Si O O Si O O O O O Hf O O O O O O Hf Hf Hf Hf O Hf Hf O O O O O O O Hf O Hf O O O O O O Hf O Hf Hf O O Hf O Hf O O O O O Hf Hf Hf O O Hf O O O Hf O O O Hf Hf O O Hf O O O O Hf Hf O O Sr O O Sr O Sr Sr O Zr Zr O O O Sr O Sr O O", "tags": "100111001101111001110010100101000110100000010100001100010110011111110101211221212111122111112222212112211222112221221111111122221112212212112222111111111111111111", "positions_angstrom": [[1.343, 8.155, 10.542], [4.109, 6.675, 7.339], [1.584, 4.051, 7.862], [5.094, 2.425, 12.589], [8.945, 3.434, 12.194], [1.766, 7.706, 12.104], [2.352, 7.379, 5.586], [8.678, 5.124, 7.479], [4.044, 1.347, 10.344], [8.931, 0.311, 11.974], [1.629, 8.667, 6.306], [8.824, 4.382, 10.929], [4.111, 2.83, 14.976], [2.031, 8.994, 9.396], [1.507, 9.464, 12.602], [1.655, 8.47, 7.932], [7.398, 9.168, 8.395], [0.123, 1.251, 15.745], [7.612, 10.184, 11.267], [7.121, 8.979, 12.165], [3.836, 0.393, 6.164], [2.869, 3.189, 7.394], [3.188, 0.867, 13.313], [0.127, 3.354, 7.698], [3.883, 5.982, 12.492], [7.943, 5.652, 6.115], [7.91, 9.407, 5.295], [1.806, 0.19, 9.436], [6.96, 10.434, 7.475], [0.604, 7.17, 13.088], [5.672, 6.67, 7.759], [6.789, 10.482, 5.854], [5.194, 10.15, 5.614], [3.663, 9.231, 9.551], [0.775, 0.785, 14.273], [5.534, 3.272, 6.52], [4.473, 1.668, 13.956], [0.074, 8.82, 5.818], [6.182, 8.06, 8.454], [6.534, 6.389, 6.427], [7.602, 4.289, 5.243], [2.514, 9.981, 5.912], [3.943, 3.288, 6.165], [2.707, 9.396, 14.99], [9.007, 8.393, 6.021], [2.071, 10.335, 13.835], [3.984, 0.674, 7.769], [2.973, 6.073, 6.333], [8.116, 2.613, 7.146], [3.692, 1.853, 5.41], [8.828, 3.415, 9.574], [1.761, 4.288, 9.456], [9.042, 3.619, 7.994], [3.614, 4.779, 5.51], [7.008, 1.477, 5.21], [4.648, 5.5, 11.074], [8.846, 6.849, 5.468], [3.392, 7.632, 12.546], [2.185, 5.99, 11.492], [8.65, 8.45, 7.619], [5.913, 5.393, 8.727], [3.476, 0.339, 9.251], [1.266, 3.594, 11.974], [1.229, 4.782, 10.919], [5.347, 2.008, 11.04], [5.932, 4.924, 10.286], [7.424, 5.246, 10.881], [5.801, 3.295, 10.221], [7.038, 2.917, 5.98], [7.965, 9.695, 9.771], [1.665, 5.462, 7.084], [6.533, 0.916, 11.118], [0.68, 6.408, 23.579], [1.418, 4.819, 18.563], [3.141, 8.214, 19.483], [8.321, 8.149, 21.57], [5.6, 1.154, 21.765], [7.699, 8.637, 15.058], [8.365, 2.897, 23.524], [7.232, 10.136, 19.145], [0.675, 2.908, 23.584], [8.06, 1.417, 19.413], [2.084, 8.496, 16.646], [10.707, 6.307, 18.103], [3.423, 1.057, 19.354], [0.673, 9.911, 23.585], [7.073, 4.649, 23.152], [0.415, 10.377, 18.558], [6.943, 4.788, 17.716], [4.486, 4.628, 17.201], [9.611, 1.318, 18.116], [6.911, 6.421, 19.631], [8.321, 4.646, 21.566], [8.365, 9.894, 23.53], [5.6, 4.654, 21.762], [1.823, 8.159, 23.156], [0.35, 1.156, 21.768], [5.364, 6.376, 18.036], [3.07, 8.165, 21.569], [1.216, 7.99, 18.718], [4.262, 6.623, 19.774], [8.32, 1.146, 21.572], [5.6, 8.157, 21.764], [9.547, 3.024, 19.952], [8.11, 4.766, 19.516], [0.348, 8.158, 21.769], [4.485, 2.904, 22.051], [7.071, 8.149, 23.155], [9.066, 7.637, 17.701], [6.572, 8.027, 17.754], [1.821, 1.159, 23.159], [8.37, 6.393, 23.525], [9.736, 2.903, 22.053], [9.448, 4.446, 17.825], [5.924, 2.902, 23.579], [3.116, 9.91, 23.529], [0.316, 10.225, 16.489], [6.903, 3.074, 19.742], [7.972, 8.201, 19.363], [8.117, 3.674, 16.282], [0.485, 3.12, 18.413], [1.461, 1.525, 19.237], [4.277, 9.818, 19.951], [5.44, 3.097, 18.191], [3.071, 4.657, 21.566], [3.121, 6.409, 23.52], [3.118, 2.912, 23.528], [9.738, 6.403, 22.053], [2.45, 9.954, 18.189], [8.803, 5.458, 15.471], [7.17, 2.112, 17.453], [9.734, 9.906, 22.056], [7.07, 1.149, 23.156], [4.29, 2.81, 19.839], [5.927, 6.402, 23.576], [4.488, 6.406, 22.047], [9.544, 6.338, 19.876], [0.35, 4.654, 21.768], [3.728, 7.73, 17.481], [9.653, 9.71, 19.899], [1.826, 4.656, 23.154], [4.484, 9.906, 22.054], [5.923, 9.902, 23.582], [3.071, 1.163, 21.572], [0.434, 1.508, 11.38], [5.785, 6.486, 15.919], [3.169, 5.114, 13.731], [9.373, 8.772, 13.321], [5.305, 6.081, 13.398], [6.254, 10.377, 16.788], [7.598, 1.973, 13.405], [4.546, 1.373, 17.735], [4.872, 4.778, 14.99], [7.743, 7.074, 16.158], [10.166, 5.326, 10.769], [6.665, 3.727, 14.988], [1.032, 6.878, 16.299], [0.733, 4.995, 14.112], [0.931, 2.435, 16.513], [5.459, 8.515, 13.733], [9.178, 1.966, 15.379], [5.575, 0.588, 14.444]]}, "run_times": ["melt and quench of 2 cells with the learned potential PET-MAD, 64 runs (162 atoms): 3,407 to 6,170 s each on 4 vCPUs (AMD EPYC).", "r²SCAN relaxation, 128 runs (162 atoms): 111 to 1,262 s each on 16 vCPUs (AMD EPYC, Intel Xeon).", "HSE06 single point, 4 runs (162 atoms): 439 to 702 s each on 16 vCPUs (AMD EPYC)."]}